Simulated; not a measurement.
{"formula": "TiO", "space_group": "C2/m", "property": "surface energy and work function", "of": {"face": "(0 0 1)", "termination": "half a plane of O, with TiO at 0.97 Å beneath it as cut"}, "method": {"name": "r²SCAN on a slab", "program": "dft", "known_error": "In our r²SCAN tests on four faces of Fe and Ni, work functions were 0.25 to 1.0 eV too low, and Fe's mean surface energy matched measurement; other magnets' are untested."}, "notes": ["The slab was started in the crystal's magnetic order, and no other was tried at the face.", "The surface stress is rough: in our test on one face of a metal, it went from 0.8 to 1.9 N/m with the mesh and the thickness.", "The cut leaves half of one plane on each side, and a face that ends in a whole plane can have very different values.", "The cut breaks 20.8 Ti–O (1.98 to 2.15 Å) bonds per nm², for the two new faces together.", "The slab's atoms weren't shaken in DFT, so any distortion that orders the orbitals at the face may have been missed. In our tests with a U on six faces whose ions have a choice of orbitals, shaking lowered two surface energies, by 12 and 23%.", "The slab is bare and stoichiometric. A learned potential (PET-OMat) chose its cut and starting positions, from which r²SCAN relaxed it. A reconstruction may have been missed, and no other thickness was tried.", "The remaining notes are on the crystal's structure and ground state.", "A real form can lie above another if it is made at high pressure or temperature. DFT can also misrank two forms, as r²SCAN puts rutile above anatase, and hcp Co above bcc.", "Without a U, r²SCAN can turn an insulating oxide or halide with moments into a metal.", "r²SCAN can give a metal moments that are too large, or that the real one lacks, and can choose the wrong order."], "caution": "Some of these results are doubtful; see the notes after them.", "structure": {"cell": {"a": 9.301, "b": 4.128, "c": 5.849, "beta": 107.59}, "sites": [["Ti", "2a", 0, 0, 0], ["Ti", "4i", 0.3416, 0, 0.6789], ["Ti", "4i", 0.3557, 0, 0.1718], ["O", "2d", 0, 0.5, 0.5], ["O", "4i", 0.1772, 0, 0.3304], ["O", "4i", 0.1742, 0, 0.8476]], "relaxed_in": "r²SCAN", "starting_structure": "a measured one from the Crystallography Open Database", "slab": {"atoms": 80, "thickness_A": 11.2, "surface_cell": {"a": 8.26, "b": 10.18, "gamma": 113.9}}}, "values": {"surface_energy_J_per_m2": 1.68, "work_function_eV": 3.32, "tensile_surface_stress_averaged_over_directions_N_per_m": 0.7, "outer_atoms_move_out_from_slab_middle_A": {"O": -0.25}}, "measured": ["Measured on TiO (phase not stated): work function 4.7 eV (photoemission spectroscopy)."], "ground_state": {"method": "r²SCAN", "program": "dft", "energy_above_hull_meV_per_atom": 55, "magnetic_order": "antiferromagnetic", "kind_of_order_is_decided_in_this_method": false}, "notes_on_the_results": {"notes": ["The final run leaves forces of up to 0.34 eV/Å, so the slab isn't fully relaxed.", "The final run lies 0.02 J/m² above the end of the relaxation, so it may be in another state of its spins or orbitals, in which the atoms weren't relaxed.", "In r²SCAN+U (U = 1.4 eV on Ti) the crystal is a metal. Here it's relaxed and cut without the U, which our slabs keep only for closed shells, or for magnets with a clear gap. The slab's d or f electrons may still have settled in other orbitals than the crystal's, which isn't checked directly.", "Another cut of this face gives 1.69 J/m², as the mean of its two sides.", "The remaining notes are on the crystal's structure and ground state.", "The crystal lies 55 meV per atom above another structure of this formula, one from the Materials Project in space group P-62m.", "The magnetic order is undecided, since the lowest states are too close to rank with confidence."]}, "run_times": {"this_property": ["The learned potential PET-OMat, first guess at the structure, which DFT may not use (20 atoms): 8 s on 4 vCPUs (AMD EPYC).", "The learned potential PET-OMat, screening and relaxations of candidate slabs, 5 runs: from 10 s (at most 96 atoms) to 3.6 min (at most 96 atoms, 10 faces) on 16 vCPUs, summing to 8.5 min.", "r²SCAN relaxation in a fixed cell, 4 runs (spin-polarised, cell with vacuum): from 58 min (80 atoms, 20 k-points, 8 steps) to 1.9 h (100 atoms, 15 k-points, 8 steps) on 16 vCPUs (AMD EPYC), summing to 5.7 h.", "r²SCAN relaxation in a fixed cell (40 atoms, 40 k-points, spin-polarised, cell with vacuum, 6 steps): 53 min on 32 vCPUs (AMD EPYC).", "r²SCAN single point, 5 runs (spin-polarised): from 5.3 min (40 atoms, 504 k-points) to 39 min (100 atoms, 35 k-points, cell with vacuum) on 32 vCPUs (AMD EPYC), summing to 2.3 h.", "r²SCAN single point, 5 runs (spin-polarised): from 2.9 min (20 atoms, 924 k-points) to 34 min (40 atoms, 77 k-points, cell with vacuum) on 16 vCPUs (AMD EPYC), summing to 58 min.", "r²SCAN relaxation in a fixed cell, with its SCF unconverged (40 atoms, 40 k-points, spin-polarised, cell with vacuum): 15 min on 16 vCPUs (AMD EPYC).", "Together these used 214 vCPU-hours.", "These runs were for 4 cuts of its faces together."]}}